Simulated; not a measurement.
{"film": "amorphous In–Ga oxide (In:Ga = 1:2)", "defect": "one added H", "series": "Added H atoms in amorphous In–Ga oxide (In:Ga = 1:2), from site to site", "method": "Plane-wave PAW DFT in our DFT code, at the one k-point (¼, ¼, ¼) and at the film's own fixed lattice. r²SCAN found the structures, with the middle of a smooth cutoff at 330 eV in the searches and then at 540 eV. HSE06, DD-PBE0 and HISS are single points at those structures, at 510 eV. DD-PBE0 has 1/ε∞ = 0.284 of exact exchange, by the film's calculated ε∞, and HISS is a double range-separated hybrid. An even number of electrons was relaxed without spin, and then tested for a lower magnetic state in r²SCAN, but in the hybrids only at saddles with a narrow gap. \"HSE06, relaxed\" is no single point, but has each structure converged again in HSE06. At each charge DFT relaxed starting structures about the site, and for a full shell that stayed there a learned potential proposed more. The lowest form at the site was taken, which needn't be the lowest in the cell. Where hops were searched, it then settled, step by step, into any lower minimum that it reaches with its electrons kept, either over less than 0.2 eV or, if that minimum is no hop away, by a way no higher than its lowest hop. Values are for the settled form unless they say otherwise. H was searched throughout one sphere, of radius 3.5 Å about an O, so its forms lie at different places. At +1 it's a hydroxyl. At −1 it was searched as H⁻ on metal, and separately as a hydroxyl beside two electrons that metals trap within 4.2 Å of the H, and a level takes the lower of those in each method unless it says otherwise. That second search mostly began by drawing two metals together as the O between them made way. It had no learned potential, hops or settling, so how fast its form arises is unknown, and charge 0 wasn't started from it. A hop moves an O or H by over 1.5 Å to another site, or changes what an H is bonded to. It keeps any trapped electrons at every minimum and saddle on its way, and in r²SCAN has a barrier back of at least 0.15 eV. Its barrier is r²SCAN's highest saddle over the start, with no zero-point energy or correction for images. Where it has several, those within 0.1 eV of that one were tested too, and some lower ones, as where its prefactor is large. Its rate adds the waiting time over any of them that lengthens the wait by a quarter or more in some method. An untested one may still be the slowest. A rate is along that one way, and counts no time in any minimum but the start. A hop's end may fall further. A single hop may be undone, so these aren't the activation energies of diffusion. Climbing-image nudged elastic bands (NEBs) ran towards the likeliest neighbouring minima. A saddle was sought at each hump, and any that converged was relaxed down both sides, until saddles, or NEBs with no hump, joined the two ends, or a few rounds had run. The lowest hops found are given, with each sort of end in turn. Rates are from harmonic transition-state theory with quantum modes and no thermal expansion, times Skodje and Truhlar's tunnelling factor for a parabolic barrier. A prefactor is one saddle's rate divided by exp(−barrier/kT), so it includes the zero-point energy, which the barrier leaves out. Every method's rate has r²SCAN's prefactor, in which any other mode within 15 cm⁻¹ of zero counts as 15. The modes are the whole cell's, at the lower cutoff. Structures and charges are r²SCAN's. In, Ga and Zn count as bonded to O within 2.65, 2.35 and 2.5 Å, and to H within 2.45, 2.2 and 2.25. A bond to O is broken or made if it passes that by 0.15 Å on both sides. Coordinates are in Å from the O, the vacant site, the H or the middle of two H.", "film's_making": "The film is modelled by 8 cubic, periodic and stoichiometric cells of 180 atoms, with no surface and no hydrogen of their own. A learned potential cooled each from a melt, at 10 K/ps from 1,900 to 700 K, at no pressure. r²SCAN relaxed the cells to zero pressure, though a cube keeps a shear stress of about 1 GPa, and aged them: it put a vacancy (neutral, and +2) or a proton at each O, or a hydride beside each metal atom, relaxed, undid that and relaxed again, and kept any form that was over 0.04 eV lower with no O–O or metal–metal bond. A wider search can still find lower ones. A sputtered or ALD film isn't made so, and its structure may differ.", "known_errors": "At 34 sites r²SCAN's search was repeated with twice the effort and another seed. Of their 50 lowest barriers, 37 stayed within 0.05 eV. The rest moved by a median of 24%, and three several-fold, mostly as the defect began in another form. At the full cutoff and with opposite finite differences, 12 hops' r²SCAN prefactors moved by 0.08 of a decade (root mean square; 20%), but the harmonic approximation itself wasn't tested. Converged again in cells eight times as large, in r²SCAN at the lower cutoff, 61 barriers moved by 0.10 eV (root mean square; 12% of their mean), and most where the defect rearranges the film widely. Nine more had saddles whose filled level lay over r²SCAN's conduction edge or within 0.3 eV of it, and at least four of those ionised. Even with their electrons kept at the defect, the nine fell by 25% on average (17% in HSE06 at those structures), and two by over 75%. At the same structures, 31 r²SCAN barriers differed in VASP by 0.05 eV (root mean square; 6%). Against the RPA at the same structures, 36 barriers of defects with H were on average 12% lower in r²SCAN, and 7 to 8% in HSE06 and DD-PBE0, while HISS's scattered by 12%. For 24 of bare vacancies, the root mean square difference was 5% in HSE06 and DD-PBE0, 10% in r²SCAN and 14% in HISS. ", "lab_check": "We found no measurement of single hops in a film, or of H⁻'s, so only H⁺'s long-range diffusion was tested. For H⁺ in crystalline In₂O₃, HSE06's diffusivity at 450 °C was 6 times the measured one, within our bar of 30 times, but its activation energy was 44% (0.21 eV) too high, which misses our bar of 25%. In amorphous InGaZnO₄, HSE06's diffusivity (a geometric mean of eight cells) was off from four measured ones by a factor of 12 (from the logarithms' root mean square), within the bar of 30, being about 12 times too low at 100 °C and 19 times too high at 400. Its activation energy was 54% (0.44 eV) over the slope through those four, which misses the bar of 25%, and the other methods' were 46 to 68% over. The search was widened after the first comparison, in which HSE06 had a factor of 14 and 61%. The four are from one study, by way of a later paper's figure, of films rich in H whose ratio we took to be 1:1:1, and don't lie on one line: deuterium's slope up to 200 °C is 0.89 eV, and H's from 300 °C is 1.29. In crystalline ZnO, where we set no bar as measured slopes disagree, HSE06's diffusivity at 300 °C was about 85 times two measured ones, which traps may lower. Models of films' anneals and transistors' drift that were built on like calculations have missed their tests against measurements.", "cell": {"atoms": "In24 Ga48 O108", "side_Å": 13.04, "film's_density_g/cm³": 5.82}, "site": "cell 5, site 73, an O that was chosen at random, apart from its cell's others", "charges": [{"charge": "+1", "start": {"hydrogen_is": "a hydroxyl", "hydrogen": [{"nearest_O_Å": 0.986, "next_O_Å": 1.7, "between_those_O_Å": 2.65, "nearest_O's_metals": "Ga at 1.90 Å (4 O), Ga at 2.15 Å (6 O), In at 2.59 Å (5 O)", "Bader_charge_e": 0.62}]}, "search": "20 relaxations at neighbouring places, 40 NEBs and 53 saddles", "hops": [{"hop": "the proton moves to another O", "saddles_on_the_way": 4, "at_the_highest": "H turns on its O", "H_moves_Å": [3.91], "film's_change": {"furthest_move": "O by 0.52 Å", "move_over_0.5_Å": "1 O", "bonds_broken": "2 Ga–O", "bonds_made": "1 In–O"}, "saddle": {"its_unstable_mode_moves_most": "H", "hydrogen": [{"nearest_O_Å": 0.963, "next_O_Å": 2.07, "between_those_O_Å": 2.66, "nearest_O's_metals": "Ga at 1.86 Å (4 O), Ga at 2.02 Å (5 O)", "Bader_charge_e": 0.56}], "atoms_within_3.5_Å_of_the_moving_H_xyz": "H 0.00 0.00 0.00; O 0.19 -0.76 0.56; O -0.78 -0.35 -1.89; Ga 1.86 -1.26 -0.08; Ga -2.17 0.26 -0.77; O 1.77 1.54 -0.12; O -1.30 1.91 -0.66; Ga -1.10 -0.62 2.11; In 0.39 1.66 -1.86; O -2.56 -0.29 0.95; O 0.00 0.66 2.84; In 1.39 1.94 1.97; O 1.97 -1.86 -1.80; O -1.34 -2.47 1.99; O 3.41 -0.45 0.45", "imaginary_wavenumber_cm⁻¹": 444}, "end": {"hydrogen_is": "a hydroxyl", "hydrogen": [{"nearest_O_Å": 0.99, "next_O_Å": 1.72, "between_those_O_Å": 2.66, "nearest_O's_metals": "Ga at 1.87 Å (4 O), Ga at 2.01 Å (5 O)", "Bader_charge_e": 0.59}]}, "end_over_the_start_eV": {"r²SCAN": 0.63, "HSE06": 0.65, "DD-PBE0": 0.66, "HISS": 0.7, "HSE06, relaxed": 0.64}, "barrier's_range_across_methods": {"eV": 0.08, "percent_of_their_mean": 10}, "zero-point_change_eV": -0.02, "rates": {"100 °C": {"prefactor_THz": 28.0, "log10_of_the_rate_per_second": {"r²SCAN": 2.9, "HSE06": 2.7, "DD-PBE0": 2.5, "HISS": 1.8, "HSE06, relaxed": 2.7}, "range_in_decades": 1.1, "H's_rate_over_D's": 1.3}, "250 °C": {"prefactor_THz": 30.0, "log10_of_the_rate_per_second": {"r²SCAN": 6.0, "HSE06": 5.8, "DD-PBE0": 5.7, "HISS": 5.2, "HSE06, relaxed": 5.8}, "range_in_decades": 0.8, "H's_rate_over_D's": 1.3}, "400 °C": {"prefactor_THz": 32.0, "log10_of_the_rate_per_second": {"r²SCAN": 7.7, "HSE06": 7.5, "DD-PBE0": 7.4, "HISS": 7.1, "HSE06, relaxed": 7.6}, "range_in_decades": 0.6, "H's_rate_over_D's": 1.3}}}, {"hop": "the proton moves to another O", "saddles_on_the_way": 1, "H_moves_Å": [3.17], "film's_change": {"furthest_move": "O by 1.21 Å", "move_over_0.5_Å": "9 O and 1 Ga", "bonds_broken": "4 Ga–O", "bonds_made": "1 In–O and 5 Ga–O"}, "saddle": {"its_unstable_mode_moves_most": "H", "hydrogen": [{"nearest_O_Å": 1.2, "next_O_Å": 1.21, "between_those_O_Å": 2.37, "nearest_O's_metals": "Ga at 1.93 Å (6 O), In at 2.10 Å (5 O)", "Bader_charge_e": 0.62}], "atoms_within_3.5_Å_of_the_moving_H_xyz": "H 0.00 0.00 0.00; O 0.10 -1.09 -0.48; O 0.28 1.12 0.36; Ga 1.85 0.57 -0.48; In -1.96 -1.44 -0.33; O -2.11 -0.41 1.58; Ga -0.84 2.59 0.14; O 1.66 0.45 -2.32; Ga -0.73 -0.64 2.83; O 2.91 -0.40 0.67; O 0.27 -2.05 2.29; Ga 0.76 -2.62 -1.46; O -1.02 2.33 -1.80; O -3.04 -0.23 -1.60; Ga 0.41 1.69 -3.03; O -2.67 2.19 0.53", "imaginary_wavenumber_cm⁻¹": 752}, "end": {"hydrogen_is": "a hydroxyl", "hydrogen": [{"nearest_O_Å": 1.014, "next_O_Å": 1.6, "between_those_O_Å": 2.59, "nearest_O's_metals": "Ga at 2.03 Å (5 O), Ga at 2.08 Å (6 O), In at 2.22 Å (5 O)", "Bader_charge_e": 0.63}]}, "end_over_the_start_eV": {"r²SCAN": 0.15, "HSE06": 0.21, "DD-PBE0": 0.25, "HISS": 0.44, "HSE06, relaxed": 0.22}, "barrier_eV": {"r²SCAN": 1.2, "HSE06": 1.24, "DD-PBE0": 1.28, "HISS": 1.43, "HSE06, relaxed": 1.25}, "barrier's_range_across_methods": {"eV": 0.23, "percent_of_their_mean": 18}, "zero-point_change_eV": -0.15, "rates": {"100 °C": {"prefactor_THz": 1600.0, "log10_of_the_rate_per_second": {"r²SCAN": -1.0, "HSE06": -1.6, "DD-PBE0": -2.1, "HISS": -4.1, "HSE06, relaxed": -1.6}, "range_in_decades": 3.2, "H's_rate_over_D's": 4.2}, "250 °C": {"prefactor_THz": 460.0, "log10_of_the_rate_per_second": {"r²SCAN": 3.1, "HSE06": 2.7, "DD-PBE0": 2.3, "HISS": 0.9, "HSE06, relaxed": 2.6}, "range_in_decades": 2.3, "H's_rate_over_D's": 2.8}, "400 °C": {"prefactor_THz": 240.0, "log10_of_the_rate_per_second": {"r²SCAN": 5.4, "HSE06": 5.1, "DD-PBE0": 4.8, "HISS": 3.7, "HSE06, relaxed": 5.0}, "range_in_decades": 1.8, "H's_rate_over_D's": 2.2}}}, {"hop": "the proton moves to another O", "saddles_on_the_way": 3, "at_the_highest": "H turns on its O", "H_moves_Å": [3.48], "film's_change": {"furthest_move": "O by 1.14 Å", "move_over_0.5_Å": "8 O and 1 In", "bonds_broken": "1 In–O and 2 Ga–O", "bonds_made": "2 In–O and 4 Ga–O"}, "saddle": {"its_unstable_mode_moves_most": "H", "hydrogen": [{"nearest_O_Å": 0.97, "next_O_Å": 2.39, "between_those_O_Å": 2.69, "nearest_O's_metals": "Ga at 1.90 Å (4 O), In at 2.10 Å (5 O)", "Bader_charge_e": 0.56}], "atoms_within_3.5_Å_of_the_moving_H_xyz": "H 0.00 0.00 0.00; O 0.08 0.97 0.01; Ga -0.29 1.19 -1.84; O -1.65 -0.14 -1.72; In -1.24 1.40 1.59; In 1.91 -1.61 0.51; O 0.74 -2.03 -1.41; O 2.45 0.29 1.21; O -2.29 -0.64 1.46; O 0.31 -2.33 1.58; O 1.07 0.43 -2.68; Ga -0.81 -1.60 -2.45; O 0.13 1.36 3.21", "imaginary_wavenumber_cm⁻¹": 164}, "end": {"hydrogen_is": "a hydroxyl", "hydrogen": [{"nearest_O_Å": 1.037, "next_O_Å": 1.48, "between_those_O_Å": 2.51, "nearest_O's_metals": "Ga at 1.86 Å (4 O), In at 2.12 Å (6 O)", "Bader_charge_e": 0.63}]}, "end_over_the_start_eV": {"r²SCAN": 0.49, "HSE06": 0.52, "DD-PBE0": 0.56, "HISS": 0.73, "HSE06, relaxed": 0.53}, "barrier_eV": {"r²SCAN": 1.27, "HSE06": 1.28, "DD-PBE0": 1.3, "HISS": 1.42, "HSE06, relaxed": 1.29}, "barrier's_range_across_methods": {"eV": 0.15, "percent_of_their_mean": 11}, "zero-point_change_eV": -0.02, "rates": {"100 °C": {"prefactor_THz": 5.1, "log10_of_the_rate_per_second": {"r²SCAN": -4.5, "HSE06": -4.6, "DD-PBE0": -4.9, "HISS": -6.5, "HSE06, relaxed": -4.7}, "range_in_decades": 2.0, "H's_rate_over_D's": 1.0}, "250 °C": {"prefactor_THz": 5.0, "log10_of_the_rate_per_second": {"r²SCAN": 0.4, "HSE06": 0.4, "DD-PBE0": 0.1, "HISS": -1.0, "HSE06, relaxed": 0.3}, "range_in_decades": 1.4, "H's_rate_over_D's": 1.0}, "400 °C": {"prefactor_THz": 5.1, "log10_of_the_rate_per_second": {"r²SCAN": 3.2, "HSE06": 3.1, "DD-PBE0": 3.0, "HISS": 2.1, "HSE06, relaxed": 3.1}, "range_in_decades": 1.1, "H's_rate_over_D's": 1.0}}}]}, {"charge": "−1", "start": {"hydrogen_is": "H on metal", "hydrogen": [{"nearest_O_Å": 2.403, "its_metals": "Ga at 1.80 Å (4 O), In at 1.96 Å (5 O), In at 2.10 Å (5 O)", "Bader_charge_e": -0.49}]}, "search": "22 relaxations at neighbouring places, 17 NEBs and 24 saddles", "hops": [{"hop": "from H on metal to a hydroxyl", "saddles_on_the_way": 1, "H_moves_Å": [1.69], "film's_change": {"furthest_move": "O by 0.83 Å", "move_over_0.5_Å": "1 O", "bonds_broken": "1 In–O"}, "saddle": {"its_unstable_mode_moves_most": "H", "hydrogen": [{"nearest_O_Å": 1.422, "next_O_Å": 2.77, "between_those_O_Å": 3.58, "nearest_O's_metals": "Ga at 1.83 Å (4 O), Ga at 1.87 Å (4 O)", "its_metals": "In at 2.06 Å (4 O), In at 2.23 Å (4 O)", "Bader_charge_e": -0.08}], "atoms_within_3.5_Å_of_the_moving_H_xyz": "H 0.00 0.00 0.00; O -1.37 -0.38 0.10; In 0.20 2.00 0.48; In 2.08 -0.31 -0.75; Ga 1.13 -1.30 2.11; O 1.76 -2.08 0.50; O -0.59 0.43 -2.74; Ga -2.04 -1.96 -0.50; Ga -2.54 0.41 1.32; O -0.60 -1.31 2.61; O -1.70 2.06 1.39; O 1.36 2.41 -1.27; O 1.56 -1.52 -2.50; O 1.31 2.10 2.28; Ga 0.78 1.79 -2.89", "imaginary_wavenumber_cm⁻¹": 1280}, "end": {"hydrogen_is": "a hydroxyl", "hydrogen": [{"nearest_O_Å": 0.982, "next_O_Å": 2.72, "between_those_O_Å": 2.8, "nearest_O's_metals": "Ga at 1.86 Å (4 O), Ga at 1.92 Å (4 O)", "Bader_charge_e": 0.53}], "trapped_electrons": {"of_the_highest_filled_level": "In with 4 O has 15% (and gains 0.53 e), In with 4 O has 13% (and gains 0.54 e)", "closest_of_those_metals": "In–In at 3.10 Å, against 3.57 in the perfect film"}}, "end_over_the_start_eV": {"r²SCAN": 0.07, "HSE06": -0.07, "DD-PBE0": -0.05, "HISS": 0.05, "HSE06, relaxed": -0.04}, "barrier's_range_across_methods": {"eV": 0.15, "percent_of_their_mean": 19}, "zero-point_change_eV": -0.09, "rates": {"100 °C": {"prefactor_THz": 350.0, "log10_of_the_rate_per_second": {"r²SCAN": 4.5, "HSE06": 5.0, "DD-PBE0": 4.6, "HISS": 3.0, "HSE06, relaxed": 4.5}, "range_in_decades": 2.0, "H's_rate_over_D's": 4.5}, "250 °C": {"prefactor_THz": 100.0, "log10_of_the_rate_per_second": {"r²SCAN": 6.8, "HSE06": 7.2, "DD-PBE0": 6.9, "HISS": 5.8, "HSE06, relaxed": 6.9}, "range_in_decades": 1.4, "H's_rate_over_D's": 2.4}, "400 °C": {"prefactor_THz": 64.0, "log10_of_the_rate_per_second": {"r²SCAN": 8.2, "HSE06": 8.5, "DD-PBE0": 8.3, "HISS": 7.4, "HSE06, relaxed": 8.3}, "range_in_decades": 1.1, "H's_rate_over_D's": 1.9}}}, {"hop": "H moves among the metals", "saddles_on_the_way": 1, "H_moves_Å": [4.62], "film's_change": {"furthest_move": "Ga by 1.60 Å", "move_over_0.5_Å": "1 Ga", "bonds_broken": "1 In–O and 1 Ga–O"}, "saddle": {"its_unstable_mode_moves_most": "O", "hydrogen": [{"nearest_O_Å": 2.378, "its_metals": "Ga at 1.63 Å (3 O), In at 2.12 Å (5 O)", "Bader_charge_e": -0.48}], "moving_O's_metals": "In at 2.07 Å (5 O), In at 2.11 Å (5 O)", "atoms_within_3.5_Å_of_the_moving_O_xyz": "O 0.00 0.00 0.00; In 0.67 1.49 -1.27; In -0.79 -1.86 -0.60; Ga -0.56 1.03 2.16; O 1.20 1.65 1.72; In 2.17 -1.69 0.13; O 0.55 -2.71 0.90; O 0.30 -0.55 2.85; O -0.07 0.35 -3.05; O 0.93 -2.28 -1.92; O -2.57 -1.28 -1.52; Ga -0.32 -2.23 2.44; O -2.36 0.65 2.25; O 3.32 -0.16 -0.60; Ga 1.95 0.34 2.75; O -3.00 1.71 -0.25; O -2.06 -2.22 1.70", "imaginary_wavenumber_cm⁻¹": 122}, "end": {"hydrogen_is": "H on metal", "hydrogen": [{"nearest_O_Å": 2.579, "its_metals": "Ga at 1.61 Å (3 O), Ga at 1.89 Å (5 O)", "Bader_charge_e": -0.46}]}, "end_over_the_start_eV": {"r²SCAN": 0.55, "HSE06": 0.53, "DD-PBE0": 0.53, "HISS": 0.49, "HSE06, relaxed": 0.56}, "barrier_eV": {"r²SCAN": 1.19, "HSE06": 1.2, "DD-PBE0": 1.21, "HISS": 1.27, "HSE06, relaxed": 1.23}, "barrier's_range_across_methods": {"eV": 0.08, "percent_of_their_mean": 7}, "zero-point_change_eV": 0.0, "rates": {"100 °C": {"prefactor_THz": 3.7, "log10_of_the_rate_per_second": {"r²SCAN": -3.5, "HSE06": -3.6, "DD-PBE0": -3.8, "HISS": -4.6, "HSE06, relaxed": -4.1}, "range_in_decades": 1.1, "H's_rate_over_D's": 0.9}, "250 °C": {"prefactor_THz": 3.9, "log10_of_the_rate_per_second": {"r²SCAN": 1.1, "HSE06": 1.1, "DD-PBE0": 0.9, "HISS": 0.3, "HSE06, relaxed": 0.7}, "range_in_decades": 0.8, "H's_rate_over_D's": 0.9}, "400 °C": {"prefactor_THz": 4.1, "log10_of_the_rate_per_second": {"r²SCAN": 3.7, "HSE06": 3.6, "DD-PBE0": 3.5, "HISS": 3.1, "HSE06, relaxed": 3.4}, "range_in_decades": 0.6, "H's_rate_over_D's": 1.0}}}]}], "note_on_the_runs": "A run of rough relaxations has up to four, with the time of all and the steps of the longest.", "run_times": ["rough r²SCAN relaxations of a search, in our DFT code, 11 runs (181 atoms): 371 to 1,164 s each on 4 vCPUs (AMD EPYC, Intel Xeon).", "rough r²SCAN bands, with their saddles and descents, in our DFT code, 40 runs (181 atoms): 290 to 6,912 s each on 4 vCPUs (AMD EPYC, Intel Xeon).", "rough r²SCAN bands, with their saddles and descents, in our DFT code, 17 runs (181 atoms): 153 to 2,712 s each on 8 vCPUs (AMD EPYC, Intel Xeon).", "r²SCAN saddle search and single point, in our DFT code, 5 runs (181 atoms): 232 to 587 s each on 8 vCPUs (AMD EPYC, Intel Xeon).", "single points in HSE06, DD-PBE0, HISS, with the search for lower states, in our DFT code, 10 runs (181 atoms): 41 to 82 s each on one H100.", "HSE06 saddle search and single point, in our DFT code, 5 runs (181 atoms): 30 to 34 s each on one H100.", "r²SCAN relaxation and single point, in our DFT code, 5 runs (181 atoms): 201 to 525 s each on 8 vCPUs (AMD EPYC, Intel Xeon).", "HSE06 relaxation and single point, in our DFT code, 5 runs (181 atoms): 25 to 28 s each on one H100.", "the whole cell's rough r²SCAN force constants, by finite differences, in our DFT code, 7 runs (181 atoms): 216 to 279 s each on one H100."]}